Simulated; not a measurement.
{"formula": "LaPtCuGa2", "space_group": "P4/nmm", "property": "electric field gradients and quadrupole couplings", "method": {"name": "r²SCAN", "program": "our DFT code", "known_error": "In our tests on 74 crystals, 83 quadrupole couplings of various elements lay typically 10% from the measured ones, and within 25% four times in five, though small ones can be far off."}, "notes": ["The gradients are for atoms at rest. Vzz is the tensor's principal value of largest size. A coupling is the size of eQVzz/h, for the isotope's tabulated quadrupole moment Q (Stone, IAEA, INDC(NDS)-0833, 2021). A site's number counts its element's sites in the structure's order. The gradients are calculated with harder PAW data than usual, which can change the gradients at elements other than Pt by about a tenth.", "Spin–orbit coupling is left out, which can move the gradients at and beside Pt. In our tests it moved some heavy elements' by next to nothing, and Bi's in Bi₂Se₃ by over half.", "The gradient at Pt is what is left of large parts that cancel. In our repeats of gradients over 0.3 × 10²¹ V/m² that passed our other checks, our DFT code's and VASP's sizes differed by over a quarter at 3 of 36 sites of Pd and 12 of 55 of Pt."], "caution": "Some of these results are doubtful; see the notes after them.", "values": {"sites": {"La": {"Vzz_1e21_V_per_m2": 8.44, "asymmetry": 0.0, "isotope": "139La", "quadrupole_coupling_size_MHz": 42.0, "highest_NQR_line_MHz": 9.01}, "Cu": {"Vzz_1e21_V_per_m2": 2.05, "asymmetry": 0.0, "isotope": "63Cu", "quadrupole_coupling_size_MHz": 10.9, "highest_NQR_line_MHz": 5.46}, "Ga1": {"Vzz_1e21_V_per_m2": -1.7, "asymmetry": 0.0, "isotope": "69Ga", "quadrupole_coupling_size_MHz": 7.02, "highest_NQR_line_MHz": 3.51}, "Ga2": {"Vzz_1e21_V_per_m2": -1.21, "asymmetry": 0.0, "isotope": "69Ga", "quadrupole_coupling_size_MHz": 5.01, "highest_NQR_line_MHz": 2.5}}}, "structure": {"origin_choice": 2, "cell": {"a": 4.364, "c": 10.006}, "sites": [["La", "2c", 0.25, 0.25, 0.2472], ["Pt", "2c", 0.25, 0.25, 0.6327], ["Cu", "2a", 0.75, 0.25, 0], ["Ga", "2b", 0.75, 0.25, 0.5], ["Ga", "2c", 0.25, 0.25, 0.8828]], "relaxed_in": "r²SCAN", "starting_structure": "a calculated one from the Open Quantum Materials Database"}, "ground_state": {"method": "r²SCAN", "program": "our DFT code", "energy_above_hull_meV_per_atom": 13, "magnetic_order": "none"}, "notes_on_the_results": {"notes": ["At Pt, a coarser mesh of k-points changes the gradient by 9%.", "By Löwdin's projections, Pt's d orbitals hold 8.97 electrons, and dxy + dx²−y² − (dxz + dyz)/2 − dz² is −0.02, with z along the axis of Vzz. These counts move charge from anions to cations, so they compare only between sites with like neighbours, and to about 0.03 electron. A positive imbalance makes Vzz more positive, but uneven p orbitals, which aren't counted, often outweigh it.", "At La, Cu, Ga1 and Ga2, a coarser mesh of k-points may change the gradient by up to a quarter, or by 0.04 × 10²¹ V/m² where it is small."]}, "run_times": {"this_property": ["Our DFT code, r²SCAN single point with electric field gradients (10 atoms, 2,028 k-points, 800 eV cutoff): 57 s on 16 vCPUs (AMD EPYC).", "Our DFT code, r²SCAN single point with electric field gradients (10 atoms, 968 k-points, 800 eV cutoff): 90 s on 4 vCPUs (AMD EPYC).", "Our DFT code, r²SCAN single point (10 atoms, 486 k-points): 28 s on 4 vCPUs (AMD EPYC).", "Together these used 23 vCPU-minutes."]}}